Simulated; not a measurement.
{"formula": "MnNi2AgN", "space_group": "P4/mmm", "property": "orbital make-up of the electronic states", "method": {"name": "r²SCAN, with Löwdin's projections of the states", "program": "our DFT code", "known_error": "In our tests on 61 crystals, our DFT code and VASP agreed within 0.05 eV on a centre and 1 point on a share nine times in ten, but another choice of orbitals often changes a share by 10 to 60% of itself, and typically moves a centre by 0.1 eV, or by 0.3 for an early metal's d and 0.7 for a metal's p."}, "notes": ["Our DFT code projects the states on free atoms' orbitals, made orthogonal by Löwdin's method, and our own script averages over energy, so counts and shares are approximate.", "A shell's centre is the mean energy of the middle 80% of its filled states, over all its element's atoms, and its marks are the means around their 10% and 90% points. Its count includes its share of the bonds, so a formally empty shell has one too.", "What a shell has below the lowest energy that is counted, as in the 2s bands of N, O and F, is left out, so its count can be short.", "Energies are from the Fermi level, and states are counted down to −12 eV. A shell may have gaps between its marks, so its centre is a mean and needn't be a level. Weight in a distant band can pull a mark far out, and the centre too.", "Densities of states are of both spins, and are converged to about 5%, except beside narrow peaks and in dips. Those at the Fermi level are averaged over about 0.1 eV, so beside a steep edge they take in its tail.", "The rest of the states lies in shells that aren't named, such as most elements' outer s, or in no orbital, as between the atoms. Most metals' empty p shells aren't projected on, so their neighbours' counts and shares take in part of that weight.", "The remaining notes are on the crystal's structure and ground state.", "r²SCAN can give a metal moments that are too large, or that the real one lacks, and can choose the wrong order."], "values": {"filled_shells": {"Mn 3d": {"electrons_per_atom": 5.5, "centre_eV": -3.26, "lower_mark_eV": -6.1, "upper_mark_eV": -1.3}, "Ni 3d": {"electrons_per_atom": 8.8, "centre_eV": -1.65, "lower_mark_eV": -4.1, "upper_mark_eV": -0.6}, "Ag 4d": {"electrons_per_atom": 9.8, "centre_eV": -5.19, "lower_mark_eV": -6.0, "upper_mark_eV": -3.4}, "N 2p": {"electrons_per_atom": 4.4, "centre_eV": -6.17, "lower_mark_eV": -7.8, "upper_mark_eV": -2.4}}, "states_at_the_fermi_level_per_eV_per_atom": 0.33, "mean_states_per_eV_per_atom_in_ranges_from_the_fermi_level": {"−1.5 to 0 eV": 1.41, "−0.3 to 0 eV": 0.64, "0 to 0.3 eV": 0.24, "0 to 1.5 eV": 0.42}, "shares_at_the_fermi_level_percent": {"Ni 3d": 68, "N 2p": 8, "Mn 3d": 7, "Ag 4d": 1, "the rest": 15}, "states_at_the_fermi_level_per_eV_per_atom_of_its_element": {"Mn 3d": 0.11, "Ni 3d": 0.57, "Ag 4d": 0.024, "N 2p": 0.14}}, "structure": {"cell": {"a": 3.849, "c": 3.894}, "sites": [["Mn", "1a", 0, 0, 0], ["Ni", "2e", 0, 0.5, 0.5], ["Ag", "1c", 0.5, 0.5, 0], ["N", "1b", 0, 0, 0.5]], "relaxed_in": "r²SCAN", "starting_structure": "a calculated one from the Alexandria database"}, "ground_state": {"method": "r²SCAN", "program": "our DFT code", "energy_above_hull_meV_per_atom": 74, "magnetic_order": "antiferromagnetic"}, "notes_on_the_results": {"notes": ["Within 1.5 eV of the Fermi level the density of states, per eV and atom and averaged over about 0.1 eV, is highest (2.26) at −0.85 eV. It stays above half of that from −2.33 to −0.73 eV, which reaches beyond those 1.5 eV. Within 1.5 eV of the Fermi level it is lowest (0.22) at +0.10 eV."]}, "run_times": {"this_property": ["Our DFT code, r²SCAN single point with density of states (10 atoms, 441 k-points, 2,448-point k-mesh for the density of states, spin-polarised): 20 s on 16 vCPUs (AMD EPYC)."]}}